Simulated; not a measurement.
{"formula": "Rh2HfGa", "space_group": "Fm-3m", "property": "magnetic ground state among collinear orders", "method": {"name": "r²SCAN", "program": "dft", "known_error": "On metals with no moment on V to Ni or in an f shell in our tests, it told rightly whether a magnet has a net moment or is an antiferromagnet in 4 of 7, gave moments to 7 of 18 that have no magnetic order, and made weak magnets' moments several times too large. Its competing phases and elements may have used any of our builds. Put on one zero, their energies agreed within 0.13 meV per atom in nine of ten, but about one magnetic run in fifty ended in another state."}, "notes": ["The moments are spins alone, and a site's is that within a sphere whose radius is about 0.4 of its atom's shortest bond.", "The values with spin–orbit coupling rest on a further run, with no atom moved and the spins started along c. All the others leave it out.", "The polarisation is averaged over about 0.1 eV."], "caution": "Some of these results are doubtful; see the notes after them.", "values": {"magnetic_order": "ferromagnetic", "kind_of_order_is_decided_in_this_method": false, "net_moment_μB_per_formula_unit": 0.41, "magnetisation_T": 0.078, "site_moments_μB": {"Rh": 0.19}, "spin_polarisation_at_fermi_level_percent": 19, "with_spin_orbit": {"sizes_of_spin_moments_μB": {"Rh": 0.04}, "net_spin_moment_μB_per_formula_unit": 0.09}, "without_it_on_the_same_k_points": {"sizes_of_spin_moments_μB": {"Rh": 0.18}, "net_spin_moment_μB_per_formula_unit": 0.38}, "list_of_orders": [{"order": "parallel spins", "energy_meV_per_magnetic_atom": 0}, {"order": "no moments", "energy_meV_per_magnetic_atom": 2.4}]}, "structure": {"cell": {"a": 6.26}, "sites": [["Rh", "8c", 0.25, 0.25, 0.25], ["Hf", "4a", 0, 0, 0], ["Ga", "4b", 0.5, 0.5, 0.5]], "relaxed_in": "r²SCAN", "starting_structure": "a calculated one from the Materials Project"}, "ground_state": {"method": "r²SCAN", "program": "dft", "energy_above_hull_meV_per_atom": 39}, "notes_on_the_results": {"notes": ["By their coarse meshes of k-points, the list's energies can be several meV off.", "The crystal lies 39 meV per atom above another structure of this formula, one from OQMD in space group I4/mmm.", "The magnetic order is undecided, since the lowest states are too close to rank with confidence. One of them has no moments, and the values are for another. DFT often gives a metal weak moments that the real one lacks, so this one's may not be real.", "This is the lowest state found from seven collinear starts. The list's distances and energies, per Rh, are from rougher runs with fewer k-points, on the structure relaxed from parallel spins. With the two compared states relaxed and with the full k-points, the best other state lies 2.6 meV per Rh higher."]}}